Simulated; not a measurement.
{"formula": "Gd4Al4O11", "space_group": "Pm", "property": "spontaneous polarisation and its reversal", "method": {"name": "r²SCAN, by the Berry phase along a path from a relaxed non-polar structure, at 0 K", "program": "The DFT code, with our own scripts for that structure, the path, the branch and the barrier", "known_error": "In our tests on 22 ferroelectric phases, the polarisation at 0 K was typically 28% from the one measured at finite temperature and usually too high, by half or more in all five with barriers under 5 meV per atom. At worst it was 6.6 times the measured one in SrBi₂Ta₂O₉ and 3.5 times in Sn₂P₂S₆, or 1.9 and 2.3 times other published values, which we took up only after seeing those misses. No measurement tests the barrier or the field."}, "notes": ["The polarisation is the change from the reference, a non-polar structure halfway to the reversed crystal, on the one branch that the Berry phase follows over 6 points of a path from there to the crystal, which are interpolated and not relaxed. It is the charge that this route carries, and one that moves other atoms, or turns whole molecules, can give another size or the opposite sign.", "The components add as vectors along the cell's oblique axes, and so aren't projections.", "The reference was relaxed with its symmetry held, and is given with its own axes, origin and order of sites.", "The shifts of the crystal's sites run from the reference to the crystal, and are measured from the mean of the O atoms.", "The reference is the top of the path. Another route could be easier.", "The search went on to far references, which take a large shear, or a shift of over 1.2 Å for some atom or 0.56 Å as a root mean square.", "The remaining notes are on the crystal's structure and ground state.", "The gap in r²SCAN is typically 20 to 30% too narrow, by our tests.", "r²SCAN can choose the wrong magnetic order, or give one to a crystal that really has none."], "values": {"spontaneous_polarisation_μC_per_cm2": 0.4, "switching_barrier_upper_bound_meV_per_atom": 35.9, "polar_well_depth_upper_bound_meV_per_atom": 35.9, "ideal_switching_field_upper_bound_MV_per_cm": null, "its_components_along_the_axes_μC_per_cm2": {"a": -0.4, "c": 0.1}, "quanta_between_branches_μC_per_cm2": {"a": 40.8, "c": 41.2}, "shifts_along_the_polarisation_Å": {"Gd1": -0.12, "Gd2": -0.04, "Gd3": -0.02, "Gd4": 0.06, "Al1": -0.04, "Al2": -0.03, "O1": -0.37, "O2": 0.35, "O3": 0.3, "O4": -0.07, "O5": 0.01, "O6": -0.08, "O7": 0.0}, "reference_band_gap_eV": 0.56, "reference_energy_above_the_crystal_meV_per_atom": 35.9, "reference_structure": {"space_group": "P4/m", "cell": {"a": 5.232, "c": 7.456}, "sites": [["Gd", "2e", 0, 0.5, 0], ["Gd", "2f", 0, 0.5, 0.5], ["Al", "2g", 0, 0, 0.2516], ["Al", "2h", 0.5, 0.5, 0.2516], ["O", "1a", 0, 0, 0], ["O", "1b", 0, 0, 0.5], ["O", "1c", 0.5, 0.5, 0], ["O", "8l", 0.2098, 0.2916, 0.2508]]}}, "structure": {"cell": {"a": 5.243, "b": 7.415, "c": 5.298, "beta": 90.17}, "sites": [["Gd", "1a", 0, 0, 0], ["Gd", "1a", 0.4848, 0, 0.5013], ["Gd", "1b", 0.4994, 0.5, 0.5746], ["Gd", "1b", 0.9855, 0.5, 0.0781], ["Al", "2c", 0.4931, 0.2511, 0.0383], ["Al", "2c", 0.9919, 0.2515, 0.5392], ["O", "1a", 0.5633, 0, 0.0547], ["O", "1a", 0.9211, 0, 0.5516], ["O", "1b", 0.422, 0.5, 0.0233], ["O", "2c", 0.2094, 0.2144, 0.2553], ["O", "2c", 0.2766, 0.2126, 0.7536], ["O", "2c", 0.7098, 0.2891, 0.3228], ["O", "2c", 0.7767, 0.2862, 0.823]], "relaxed_in": "r²SCAN", "starting_structure": "a calculated one from the Open Quantum Materials Database"}, "ground_state": {"method": "r²SCAN", "program": "dft", "energy_above_hull_meV_per_atom": 75, "magnetic_order": "ferrimagnetic"}, "notes_on_the_results": {"notes": ["No switching field is given, since that needs a clear barrier, and a polarisation that is sizeable and grows steadily all along the path.", "The path has a gap at every point that was calculated.", "Another reference, in space group C2/m, lies 222 meV per atom above the crystal. It gives no polarisation, since it came out with no gap, or one under 0.15 eV, which in a magnet may be a failing of the calculation.", "A far one, in space group P2/m, lies 231 meV per atom above the crystal. It gives no polarisation, since a point on the way to it came out with no gap, or one under 0.15 eV, which in a magnet may be a failing of the calculation.", "The remaining notes are on the crystal's structure and ground state.", "Its opposed Gd moments are equal, as in an antiferromagnet, and it counts as ferrimagnetic only because no symmetry relates their sites."]}, "run_times": {"this_property": ["r²SCAN relaxation, 6 runs (19 atoms, spin-polarised): from 12 s (96 k-points, 2 steps) to 1.9 min (192 k-points, 4 steps) on 16 vCPUs (AMD EPYC), summing to 3.7 min.", "r²SCAN single point, 3 runs (19 atoms, spin-polarised): from 15 s (200 k-points) to 42 s (420 k-points) on 16 vCPUs (AMD EPYC), summing to 93 s.", "r²SCAN single point with band energies, 7 runs (19 atoms, 200 k-points, spin-polarised): from 14 s (bands at 6 k-points) to 1.7 min (bands at 182 k-points) on 16 vCPUs (AMD EPYC), summing to 4.4 min.", "r²SCAN single point with Berry-phase polarisation, 9 runs (19 atoms, 100 k-points, spin-polarised): 63 to 95 s each on 16 vCPUs (AMD EPYC), summing to 12 min.", "r²SCAN single point with Berry-phase polarisation, stopped by an error, 2 runs (19 atoms, 100 k-points, spin-polarised): 93 s to 1.9 min each on 16 vCPUs (AMD EPYC).", "Together these used 6.6 vCPU-hours."]}}